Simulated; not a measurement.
{"formula": "NbRh3", "space_group": "Pm-3m", "property": "the elastic constants, and the bulk, shear and Young's moduli", "method": {"name": "small strains, starting from the crystal as relaxed in SCAN", "program": "VASP 6.6.1", "run_in": "SCAN", "as_run": ["VASP strained the relaxed crystal, in SCAN."], "in_general": "The cell is strained slightly along each independent direction, its atoms are relaxed, and the elastic constants are read from the stresses, in the ground state's own method and magnetic order. The moduli are Hill's means for a dense polycrystal at 0 K. They say how a perfect crystal gives at first, and nothing of when it yields or breaks. Our DFT code, VASP or ABINIT gives the forces and stresses, and our own scripts fit the constants to them. Outside our DFT code they also relax the atoms, and they correct VASP's stress for its cutoff."}, "notes": ["VASP strained the relaxed crystal, in SCAN."], "values": {"bulk_modulus_in_GPa": 282, "shear_modulus_in_GPa": 167, "Young's_modulus_in_GPa": 419}, "structure": {"cell": {"a": 3.853}, "sites": [["Nb", "1a", 0, 0, 0], ["Rh", "3c", 0, 0.5, 0.5]], "relaxed_in": "SCAN", "starting_structure": "a measured one from the Crystallography Open Database"}, "notes_on_the_results": {"notes": ["Elastic constants in GPa (atoms relaxed under strains of about 2%): C₁₁ = 450, C₁₂ = 198, C₄₄ = 202.", "A polycrystal, by Hill's mean: bulk modulus 282 GPa, shear modulus 167 GPa, Young's modulus 419 GPa, Poisson's ratio 0.25."]}, "run_times": {"this_calculation": ["The learned potential PET-OMat, finite-difference Hessian to precondition DFT's relaxation, 2 runs (4 atoms): 1 s each on 4 vCPUs (Intel Xeon).", "VASP, SCAN relaxation in a fixed cell for the elastic constants, 2 runs (4 atoms, 19×19×19 k-mesh, 1 step): 4.6 to 6.8 min each on 32 vCPUs (AMD EPYC).", "Together these used 6.1 vCPU-hours."]}}